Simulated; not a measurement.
{"subject": "Diffusion of one Ta adatom at a close-packed step of V(110)", "series": ["Adatoms at a close-packed step of V(110), in which the adatom changes", "Ta adatoms at a close-packed step of metals' bcc (110) faces, in which the substrate's metal changes"], "substrate": "The cell has V₈₀ and one adatom, in 10.25 × 11.07 Å at 90°, and is 24.1 Å high. It was cut from the bcc crystal (a = 2.959 Å in PBEsol), with close-packed rows along x, and its lowest 40 atoms are held. The slab is the vicinal (5 4 1) face, whose straight steps have no kinks and lie only four or five rows apart. In PBEsol the slab's moments of over 0.3 μB are all parallel. The clean slab was relaxed in each semilocal method, also from one random shake, which found nothing lower by over 0.02 eV. No other reconstruction was tried, whatever the real face does.", "method": {"PBEsol": "Plane-wave PAW in the DFT code, with a cutoff of 420 eV (the middle of a smooth one), 3 × 3 k-points centred on Γ, Gaussian smearing of 0.15 eV extrapolated to zero, and a dipole correction. Spin is collinear, with a free moment. Each site and saddle is converged to 0.03 eV/Å on DFT's own forces, and each saddle's DFT curvature along its path is negative or nearly zero, unless a doubt says otherwise. Forces had an SCF tolerance of 1e-6 eV an atom, which is looser than the default. Each energy had the default, and the program's search for lower electronic states. In a magnetic slab that search keeps the order of the slab's moments.", "r²SCAN+rVV10": "Converged in the same way at its own lattice constant (+0.6%), with a cutoff of 450 eV. PBEsol's points didn't give its barriers, so it had a search of its own, from those paths.", "RPBE": "Converged in the same way at its own lattice constant (+2.1%), with a cutoff of 420 eV. Its points began at PBEsol's, and it had no search of its own for other sites or paths.", "search": "The learned potential PET-OMat-S v1.0.0 and then PET-OMAD-S v1.0.0, corrected to this case's 51 PBEsol points, proposed the structures. From 21 unlike places it found 4 sites and traced 3 paths between sites, and 1 exchange with one surface atom, of which DFT followed the lowest if it came within about 0.6 eV of the hops. Every energy here is DFT's, but which sites a saddle joins, and the stability of each point in other directions, rest on that corrected potential.", "left_out": "The energies have no zero-point or thermal part, and no spin–orbit coupling. The cell is neutral, and the surface has no defects but those named."}, "known_errors": ["Against 5 measured barriers along steps, r²SCAN+rVV10's median error is 35% (0.27 eV), and against 10 measured Ehrlich–Schwoebel barriers it is 0.15 eV (120% of their mean size), with 0.68 eV the worst. PBEsol's are 39% and 136%, and RPBE's 30% and 98%. Always guessing the median measured value would err by 18% and 0.05 eV (44%), so both miss our marks. It was noticed afterwards that one measured descent probably counts from a trap at the step's brink. Counted so, r²SCAN+rVV10's median error falls to 0.10 eV (85%), which still misses. Real steps have kinks, at which descent can be easier. On flat faces, mostly of metals, r²SCAN+rVV10's barriers have a median error of 26% against 87 measurements, which misses our mark of 20%.", "Against 26 measured adsorption energies of metal atoms, nearly all on metals, r²SCAN+rVV10's median error is 26% (0.53 eV; always guessing the measured median gives 15%), and it binds too strongly in 21. That misses our mark of 10%.", "A harder search from other starts, begun on another potential, was made for 7 random cases of this sort (1 slower one had not ended, and may do worse). It changed none of 27 barriers by over 0.03 eV, and 1 more had a value in only one of the searches. Rearranged structures are only met by chance, and it met one over 0.1 eV below the usual search's lowest in none of those cases.", "In 4 random cases at steps, one more layer with a finer k-mesh and more vacuum changed barriers by a mean of 0.02 eV (4% of their mean size) and at most 0.05 eV, and adsorption energies by a mean of 0.01 eV (1% or less of their mean size) and at most 0.01 eV. It changed one case's Ehrlich–Schwoebel barriers by more, from +0.09 to -0.06 eV by a hop, and from -0.07 to -0.16 by exchange. Wider terraces weren't tried. "], "meanings": "An adsorption energy is from the clean slab and the free atom, and is negative where the atom binds. The terrace's hop runs along the step, between the first and second rows behind the edge's own. A barrier for descending counts from the lowest site at the brink, or from the terrace's if the brink has none. An Ehrlich–Schwoebel barrier is the descent's saddle less that of the terrace's hop. In an exchange the adatom takes the place of an atom of the edge, and pushes it out to the step's foot. Exchange on the terrace and along the foot isn't covered, though on some (100) faces it is the terrace's easier move.", "doubts": ["Some of these results are doubtful; see the notes after them."], "energies_eV": {"barrier for hopping on the terrace": {"PBEsol": 0.2, "RPBE": 0.22}, "barrier for hopping along the step's foot": {"PBEsol": 0.257, "r²SCAN+rVV10": 0.372, "RPBE": 0.268}, "barrier for descending by a hop": {"PBEsol": 1.571, "r²SCAN+rVV10": 2.054, "RPBE": 1.603}, "Ehrlich–Schwoebel barrier, by a hop": {"RPBE": 1.5}, "barrier for descending by exchange": {"PBEsol": 0.073, "r²SCAN+rVV10": 0.236, "RPBE": 0.103}, "Ehrlich–Schwoebel barrier, by exchange": {"RPBE": 0.0}, "energy at the step's foot, from the terrace": {"RPBE": -1.07}, "adsorption energy at the step's foot": {"PBEsol": -8.456, "r²SCAN+rVV10": -7.485, "RPBE": -7.007}, "adsorption energy in the rearranged structure": {"PBEsol": -8.541}}, "not_found": ["r²SCAN+rVV10 has no barrier for hopping on the terrace, as its search found no stable site or no path for that."], "agreement_between_methods": ["The barrier for hopping along the step's foot spans 0.115 eV among these 3 methods, or 38% of their mean size.", "The adsorption energy at the step's foot spans 1.449 eV among these 3 methods, or 19% of their mean size.", "Of descent by a hop and descent by exchange, descent by exchange is lower in PBEsol, r²SCAN+rVV10 and RPBE."], "rates_per_second": {"about": "At 25, 100, 250 and 400 °C, for crossing one copy of that saddle from the site that its barrier counts from, by transition-state theory with no tunnelling or recrossing. Every method takes PBEsol's prefactors, which treat the adatom alone, on a held slab, as a quantum harmonic oscillator. The prefactors haven't been checked against measurements, and an error of 0.1 eV in a barrier changes a rate 49-fold at 25 °C and 5.6-fold at 400 °C.", "hopping on the terrace": {"prefactor": "1.4e12, 1.4e12, 1.4e12, 1.4e12 (from vibrations of 1.5, 1.9 and 4.7 THz at the site, and 2.1 and 4.7 THz across the saddle)", "PBEsol": "5.9e8, 2.8e9, 1.7e10, 4.5e10", "RPBE": "2.7e8, 1.5e9, 1.1e10, 3.2e10", "fastest_over_slowest": "2.2, 1.9, 1.6, 1.4"}, "hopping along the step's foot": {"prefactor": "1.9e12, 1.9e12, 1.9e12, 1.9e12 (from vibrations of 1.9, 2.8 and 4.3 THz at the site, and 2.9 and 4.2 THz across the saddle)", "PBEsol": "8.4e7, 6.3e8, 6.2e9, 2.2e10", "r²SCAN+rVV10": "9.6e5, 1.8e7, 4.8e8, 3.0e9", "RPBE": "5.5e7, 4.5e8, 4.9e9, 1.8e10", "fastest_over_slowest": "88, 36, 13, 7.3"}, "descending by a hop": {"prefactor": "1.5e12, 1.5e12, 1.5e12, 1.5e12 (from vibrations of 1.7, 2.2 and 4.5 THz at the site, and 2.5 and 4.3 THz across the saddle)", "PBEsol": "4.2e-15, 9.2e-10, 1.1e-3, 2.6e0", "r²SCAN+rVV10": "2.9e-23, 2.7e-16, 2.5e-8, 6.3e-4", "RPBE": "1.2e-15, 3.4e-10, 5.5e-4, 1.5e0", "fastest_over_slowest": "1.5e8, 3.3e6, 4.5e4, 4.1e3"}, "descending by exchange": {"prefactor": "1.4e12, 1.4e12, 1.4e12, 1.4e12 (assumed to be that for hopping on the terrace, so these rates may be tenfold off or more)", "note": "The barrier is under 3 kT from 25 °C in PBEsol, and from 250 °C in RPBE. The motion is then no longer by separate hops, and the rate is only a scale.", "PBEsol": "8.2e10, 1.5e11, 2.8e11, 4.0e11", "r²SCAN+rVV10": "1.4e8, 9.1e8, 7.5e9, 2.4e10", "RPBE": "2.6e10, 5.7e10, 1.4e11, 2.4e11", "fastest_over_slowest": "5.7e2, 1.6e2, 37, 17"}}, "sites_and_saddles_in_PBEsol": {"terrace site": {"nearest_neighbours_A": "1 V at 2.28, 1 V at 2.47, 1 V at 2.67", "distance_beyond_the_edge's_row_A": -3.84, "height_over_the_edge's_row_A": 1.86, "most_displaced_atom_of_the_slab": "V, by 0.23 Å", "adatom's_Bader_charge_e": -0.23, "adatom's_Hirshfeld_moment_muB_along_the_top_layer's": 0.01, "change_in_the_work_function_eV": -0.35, "atoms_around_the_adatom_A": "Ta 0.00 0.00 0.00; V 0.82 0.66 -2.02; V -0.94 -1.76 -1.46; V -1.82 0.65 -1.84; V 1.60 -1.79 -1.39; V -0.13 3.01 -2.18; V -0.10 -0.95 -3.69; V 3.39 0.54 -1.79; V -3.53 -1.74 -1.37"}, "saddle on the terrace": {"energy_over_the_terrace_site_eV": 0.2, "nearest_neighbours_A": "1 V at 2.31, 1 V at 2.37", "distance_beyond_the_edge's_row_A": -3.63, "height_over_the_edge's_row_A": 1.9, "most_displaced_atom_of_the_slab": "V, by 0.33 Å", "adatom's_Bader_charge_e": -0.19, "adatom's_Hirshfeld_moment_muB_along_the_top_layer's": 0.02, "change_in_the_work_function_eV": -0.36, "adatom's_rough_share_of_the_motion_along_the_path": 0.88, "atoms_around_the_adatom_A": "Ta 0.00 0.00 0.00; V -0.40 0.90 -2.08; V 0.49 -1.71 -1.57; V 2.11 0.70 -1.84; V -2.03 -1.45 -1.46; V -2.93 0.83 -1.92; V 3.01 -1.60 -1.48; V -1.27 -0.74 -3.72; V 1.34 -0.74 -3.71; V -1.22 -3.73 -1.16; V 1.36 3.14 -2.25"}, "site at the brink": {"energy_over_the_terrace_site_eV": 0.022, "nearest_neighbours_A": "1 V at 2.29, 1 V at 2.43, 1 V at 2.58", "distance_beyond_the_edge's_row_A": -1.07, "height_over_the_edge's_row_A": 1.77, "most_displaced_atom_of_the_slab": "V, by 0.32 Å", "adatom's_Bader_charge_e": -0.25, "adatom's_Hirshfeld_moment_muB_along_the_top_layer's": 0.0, "change_in_the_work_function_eV": -0.27, "atoms_around_the_adatom_A": "Ta 0.00 0.00 0.00; V -0.62 -1.60 -1.51; V 1.11 0.94 -1.95; V -1.50 1.01 -1.84; V 1.94 -1.42 -1.42; V -3.13 -1.08 -1.43; V 0.27 -0.63 -3.67; V 0.19 3.36 -2.27; V 3.64 0.88 -1.80"}, "saddle of the descent by a hop": {"energy_over_the_terrace_site_eV": 1.593, "nearest_neighbours_A": "1 V at 2.27, 1 V at 2.28", "distance_beyond_the_edge's_row_A": 0.53, "height_over_the_edge's_row_A": 1.41, "most_displaced_atom_of_the_slab": "V, by 0.51 Å", "adatom's_Bader_charge_e": -0.11, "adatom's_Hirshfeld_moment_muB_along_the_top_layer's": -0.01, "change_in_the_work_function_eV": -0.25, "adatom's_rough_share_of_the_motion_along_the_path": 0.87, "atoms_around_the_adatom_A": "Ta 0.00 0.00 0.00; V 1.57 0.27 -1.61; V -1.45 0.44 -1.70; V 0.43 2.46 -1.68; V 0.34 -1.38 -2.93; V -0.39 1.07 -3.63; V -2.31 2.81 -1.77; V -2.23 -1.44 -3.11"}, "saddle of the descent by exchange": {"energy_over_the_terrace_site_eV": 0.095, "nearest_neighbours_A": "1 V at 2.35, 1 V at 2.48, 1 V at 2.51, 1 V at 2.58", "distance_beyond_the_edge's_row_A": -0.79, "height_over_the_edge's_row_A": 1.36, "most_displaced_atom_of_the_slab": "V, by 0.93 Å, with its neighbours 1 V at 2.10, 1 Ta at 2.35 Å", "adatom's_Bader_charge_e": -0.32, "adatom's_Hirshfeld_moment_muB_along_the_top_layer's": 0.0, "change_in_the_work_function_eV": -0.24, "adatom's_rough_share_of_the_motion_along_the_path": 0.32, "atoms_around_the_adatom_A": "Ta 0.00 0.00 0.00; V -0.59 -1.96 -1.15; V -1.32 1.41 -1.55; V 1.37 1.42 -1.55; V 2.06 -1.07 -1.11; V 0.42 -0.29 -3.05; V -2.93 -0.79 -1.12; V -2.14 -0.26 -3.23; V 1.34 -2.69 -2.78"}, "site at the step's foot": {"nearest_neighbours_A": "1 V at 2.45, 1 V at 2.47, 1 V at 2.56, 1 V at 2.64, 1 V at 2.93", "distance_beyond_the_edge's_row_A": 2.39, "height_over_the_edge's_row_A": -0.01, "most_displaced_atom_of_the_slab": "V, by 0.15 Å", "adatom's_Bader_charge_e": -0.34, "adatom's_Hirshfeld_moment_muB_along_the_top_layer's": 0.0, "change_in_the_work_function_eV": -0.1, "atoms_around_the_adatom_A": "Ta 0.00 0.00 0.00; V -0.63 -1.68 -1.67; V 1.03 0.77 -2.10; V -0.66 2.45 -0.36; V -1.58 0.73 -1.99; V 1.83 2.25 -0.42; V 1.97 -1.61 -1.56; V -3.19 -1.60 -1.55; V -3.20 2.23 -0.48; V 0.19 -0.81 -3.86; V 0.16 3.16 -2.51; V 3.60 0.74 -1.98; V 0.24 -4.01 -1.16"}, "saddle along the step's foot": {"energy_over_the_terrace_site_eV": -1.036, "nearest_neighbours_A": "1 V at 2.40, 1 V at 2.45, 1 V at 2.50", "distance_beyond_the_edge's_row_A": 2.37, "height_over_the_edge's_row_A": 0.0, "most_displaced_atom_of_the_slab": "V, by 0.20 Å", "adatom's_Bader_charge_e": -0.32, "adatom's_Hirshfeld_moment_muB_along_the_top_layer's": 0.0, "change_in_the_work_function_eV": -0.1, "adatom's_rough_share_of_the_motion_along_the_path": 0.8, "atoms_around_the_adatom_A": "Ta 0.00 0.00 0.00; V -0.46 0.77 -2.23; V 0.53 -1.72 -1.66; V 0.32 2.46 -0.35; V 2.05 0.71 -1.92; V -2.03 -1.62 -1.55; V -2.05 2.25 -0.40; V -2.98 0.71 -2.03; V 2.88 2.30 -0.40; V 3.08 -1.67 -1.53; V 1.34 -0.81 -3.85; V -1.28 -0.87 -3.86"}, "rearranged structure": {"energy_over_the_terrace_site_eV": -1.379, "nearest_neighbours_A": "1 V at 2.56, 1 V at 2.59, 1 V at 2.62, 2 V at 2.64, 1 V at 2.65, 1 V at 2.88, 1 V at 2.99, 1 V at 3.03", "distance_beyond_the_edge's_row_A": -0.04, "height_over_the_edge's_row_A": 0.27, "most_displaced_atom_of_the_slab": "V, by 2.59 Å, with its neighbours 1 V at 2.27, 1 V at 2.32, 1 V at 2.59, 1 Ta at 2.64 Å", "adatom's_Bader_charge_e": -0.42, "adatom's_Hirshfeld_moment_muB_along_the_top_layer's": 0.0, "change_in_the_work_function_eV": -0.08, "atoms_around_the_adatom_A": "Ta 0.00 0.00 0.00; V 0.82 0.73 -2.32; V 2.57 -0.25 -0.25; V -0.94 2.37 -0.59; V 0.71 -2.54 0.03; V -0.93 -1.71 -1.79; V -2.64 -0.13 -0.27; V 1.66 2.28 -0.60; V -1.76 0.71 -2.31; V 1.66 -1.67 -1.91; V -0.02 3.12 -2.73; V 3.39 0.69 -2.31"}}, "clean_surface": {"work_function_eV": {"PBEsol": 4.48, "r²SCAN+rVV10": 4.45, "RPBE": 4.24}, "largest_Hirshfeld_moment_of_an_atom_muB": {"PBEsol": 0.64, "r²SCAN+rVV10": 2.31, "RPBE": 1.67}}, "free_atom": {"moment_muB": {"PBEsol": 3.0, "r²SCAN+rVV10": 3.0, "RPBE": 3.0}}, "notes_on_the_results": {"doubts": ["The search met a structure in which the atom has gone beneath the surface, or displaced or reacted with its atoms, and which is 0.09 eV lower in PBEsol. So any barriers are those of a metastable adatom. In PBEsol that structure is the exchange's end.", "For the saddle along the step's foot, the program warned in r²SCAN+rVV10 that a lower magnetic order may exist.", "For the clean slab, the program warned in RPBE of saddle point."]}, "run_times": ["r²SCAN+rVV10 relaxation of a bulk metal in the DFT code (1 atoms): 10 s on 8 vCPUs (AMD EPYC).", "r²SCAN+rVV10 relaxation of a clean slab (80 atoms): 12,886 s on 16 vCPUs (AMD EPYC).", "PBEsol relaxation of a bulk metal in the DFT code (1 atoms): 11 s on 8 vCPUs (AMD EPYC).", "PBEsol relaxation of a clean slab, 2 runs (80 atoms): 578 to 2,533 s each on 16 vCPUs (Intel Xeon).", "search for sites and paths on the learned potential PET-OMat-S v1.0.0 (81 atoms): 140 s on 8 vCPUs (Intel Xeon).", "PBEsol single points that steer the search in the DFT code, 8 runs (81 atoms): 21 to 55 s each on one H100.", "search for sites and paths on the learned potential PET-OMAD-S v1.0.0, corrected to the DFT points so far, 8 runs (81 atoms): 95 to 409 s each on 8 vCPUs (AMD EPYC, Intel Xeon).", "PBEsol points that settle a minimum, and its search for lower states, in the DFT code, 4 runs (81 atoms): 54 to 115 s each on one H100.", "PBEsol points that settle a saddle, and its search for lower states, in the DFT code, 5 runs (81 atoms): 59 to 105 s each on one H100.", "PBEsol single point of a clean slab, with the search for lower states, in the DFT code (80 atoms): 1,131 s on 16 vCPUs (Intel Xeon 6975P-C).", "PBEsol states of a free atom in the DFT code (1 atoms): 16 s on 8 vCPUs (AMD EPYC).", "PBEsol single points for the adatom's vibrations in the DFT code, 6 runs (81 atoms): 32 to 42 s each on one H100.", "r²SCAN+rVV10 single point of a clean slab, with the search for lower states, in the DFT code (80 atoms): 1,281 s on 16 vCPUs (AMD EPYC 9755).", "r²SCAN+rVV10 states of a free atom in the DFT code (1 atoms): 49 s on 8 vCPUs (AMD EPYC).", "r²SCAN+rVV10 points that settle a minimum, and its search for lower states, in the DFT code, 4 runs (81 atoms): 75 to 149 s each on one H100.", "r²SCAN+rVV10 points that settle a saddle, and its search for lower states, in the DFT code, 7 runs (81 atoms): 91 to 381 s each on one H100.", "r²SCAN+rVV10 single points that steer the search in the DFT code, 2 runs (81 atoms): 45 to 70 s each on one H100.", "RPBE relaxation of a bulk metal in the DFT code (1 atoms): 10 s on 8 vCPUs (AMD EPYC).", "RPBE relaxation of a clean slab, 2 runs (80 atoms): 607 to 1,824 s each on 16 vCPUs (AMD EPYC 9755, Intel Xeon 6975P-C).", "RPBE single point of a clean slab, with the search for lower states, in the DFT code (80 atoms): 1,165 s on 16 vCPUs (Intel Xeon 6975P-C).", "RPBE states of a free atom in the DFT code (1 atoms): 17 s on 8 vCPUs (AMD EPYC).", "RPBE points that settle a minimum, and its search for lower states, in the DFT code, 3 runs (81 atoms): 104 to 211 s each on one H100.", "RPBE points that settle a saddle, and its search for lower states, in the DFT code, 4 runs (81 atoms): 109 to 192 s each on one H100."]}